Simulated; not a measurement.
{"series": "XPS lines: The electrode's outermost Ti site at interface 1, in a stack of amorphous HfO₂ and amorphous SiO₂ between TiN(001) electrodes with 1.7 more O per nm², by what takes it", "what_changes": "what takes it. The atom with the hole differs too, as each member says", "about": "These values are gathered from the members' own records, and the series may have further members that aren't given here. A pair of members is compared in the methods that have both. The methods disagree on it if two put it in opposite orders, each by more than any stated margin, and it's otherwise too close to tell if one is within that margin. Signs are counted likewise. A percentage is null where the mean size is within the margin. Agreement between methods doesn't show that they're right.", "quantities": [{"quantity": "the change that the defect makes in an atom's N 1s binding energy, in eV", "methods_and_checks": ["XPS binding energies by ΔSCF in VASP 6.6.1, with plane waves to 420 eV and PAW potentials, in the meta-GGA r²SCAN, the meta-GGA LAK and the GGA PBEsol, each self-consistent. A binding energy is the total energy with one core electron taken from one atom, less the ground state's, with the atoms held. The valence electrons relax about the hole. The hole is spherical and has no spin, and the other core electrons are frozen, so there are no multiplets, spin–orbit splittings, satellites or widths. The structures were relaxed beforehand in our DFT code's r²SCAN. The runs have the one k-point (¼, ¼, 0), 0.2 eV of Gaussian smearing and no spin. The electron goes to the Fermi level, so the cell stays neutral. The hole's periodic images are removed by this study's own model of a Gaussian charge between grounded plates, with the oxide's calculated optical permittivity. The metal's electrons screen the hole, partly on its own atom, whose gain is counted in the bands within about 1 eV of the Fermi level. Holes are made only in the metal and within about 5.5 Å of it, since in so small a cell a further one and its images can pull the oxide's conduction band down to the Fermi level. The defect has the lowest form that a search found near its site, from starts that were built by rule or proposed by learned potentials. It's named as it was built, and its bonds show what it became. Only a few of the added and near atoms have a hole. Most near ones were picked for a bond to an added atom or for the largest change of their potential in our DFT code, so they aren't typical. The Fermi level sets its charge. Its own images are removed by that model too, with the static permittivity and a charge that is fitted to the far atoms' levels. Each binding energy is calculated as a difference from the same line in a gas, and put on an absolute scale by the measured N 1s at 405.56 eV in NH₃ (as given in Huang, J. Chem. Theory Comput., 20, 7990, 2024). A shift uses no measured value. Against measurements, this study's HSE06 values (r²SCAN's at metals) were off on average by 0.32 eV (28.4%) in 55 shifts of atoms at interfaces or defects (with the right sign in 50 of the 51 of 0.3 eV or more), 0.33 eV (12.1%) in 16 shifts between layers (with the right sign in 16 of the 16 of 0.3 eV or more) and 0.42 eV (42% of a typical shift of 1 eV) in 38 lines counted from another element's or from a metal's Fermi level. Our marks are 25% with nine right signs in ten for each of the first two groups, and 0.5 eV for the third. By those, the first misses. Without GeO₂'s values, whose miss led us to change Ge's PAW file, the first group was 0.29 eV (26.6%) off, and the first misses. 49 more measured values have no calculated one. A measured peak's assignment to a bonding is itself often inferred, and some were measured on another shell, as Ga's and Ge's 3d. As a test of the frozen core, HSE06's shifts between gas molecules were set against all-electron ΔSCF in PySCF: N 1s was, on average over 5 shifts, 0.07 eV (2%) off. Each value is one atom's, in one small model, and atoms of one bonding differ by a few tenths of an eV in a glass. The core is frozen but for the hole."], "members": [{"member": "Al in place of Ti (built at Ti118), in the electrode's outer plane at interface 1: N113, bonded to the added Al, with bonds to four Ti, one Al and one Hf", "r²SCAN": -0.22, "LAK": -0.21, "PBEsol": -0.23}, {"member": "a vacancy of Ti (built at Ti118), in the electrode's outer plane at interface 1: N113, 2.1 Å from the defect's centre, with bonds to four Ti and one Hf", "r²SCAN": -0.59, "LAK": -0.6, "PBEsol": -0.59}], "agreement": {"margin": 0.1, "all methods": {"on_each_member's_sign": {"agree": 2, "disagree": 0}, "on_each_pair's_order": {"agree": 1, "disagree": 0}}, "LAK against r²SCAN": {"on_each_member's_sign": {"agree": 2, "disagree": 0}, "on_each_pair's_order": {"agree": 1, "disagree": 0}, "mean_difference": 0.0, "mean_absolute_difference_as_percent_of_the_mean_size": 2.5, "mean_absolute_difference_in_changes_between_members_as_percent_of_their_mean_size": 5.4}, "PBEsol against r²SCAN": {"on_each_member's_sign": {"agree": 2, "disagree": 0}, "on_each_pair's_order": {"agree": 1, "disagree": 0}, "mean_difference": -0.005, "mean_absolute_difference_as_percent_of_the_mean_size": 1.2, "mean_absolute_difference_in_changes_between_members_as_percent_of_their_mean_size": 2.7}}}, {"quantity": "the change that the defect makes in an atom's O 1s binding energy, in eV", "methods_and_checks": ["XPS binding energies by ΔSCF in VASP 6.6.1, with plane waves to 420 eV and PAW potentials, in the meta-GGA r²SCAN, the meta-GGA LAK and the GGA PBEsol, each self-consistent. A binding energy is the total energy with one core electron taken from one atom, less the ground state's, with the atoms held. The valence electrons relax about the hole. The hole is spherical and has no spin, and the other core electrons are frozen, so there are no multiplets, spin–orbit splittings, satellites or widths. The structures were relaxed beforehand in our DFT code's r²SCAN. The runs have the one k-point (¼, ¼, 0), 0.2 eV of Gaussian smearing and no spin. The electron goes to the Fermi level, so the cell stays neutral. The hole's periodic images are removed by this study's own model of a Gaussian charge between grounded plates, with the oxide's calculated optical permittivity. The metal's electrons screen the hole, partly on its own atom, whose gain is counted in the bands within about 1 eV of the Fermi level. Holes are made only in the metal and within about 5.5 Å of it, since in so small a cell a further one and its images can pull the oxide's conduction band down to the Fermi level. The defect has the lowest form that a search found near its site, from starts that were built by rule or proposed by learned potentials. It's named as it was built, and its bonds show what it became. Only a few of the added and near atoms have a hole. Most near ones were picked for a bond to an added atom or for the largest change of their potential in our DFT code, so they aren't typical. The Fermi level sets its charge. Its own images are removed by that model too, with the static permittivity and a charge that is fitted to the far atoms' levels. Each binding energy is calculated as a difference from the same line in a gas, and put on an absolute scale by the measured O 1s at 539.9 eV in H₂O (as given in Huang, J. Chem. Theory Comput., 20, 7990, 2024). A shift uses no measured value. Against measurements, this study's HSE06 values (r²SCAN's at metals) were off on average by 0.32 eV (28.4%) in 55 shifts of atoms at interfaces or defects (with the right sign in 50 of the 51 of 0.3 eV or more), 0.33 eV (12.1%) in 16 shifts between layers (with the right sign in 16 of the 16 of 0.3 eV or more) and 0.42 eV (42% of a typical shift of 1 eV) in 38 lines counted from another element's or from a metal's Fermi level. Our marks are 25% with nine right signs in ten for each of the first two groups, and 0.5 eV for the third. By those, the first misses. Without GeO₂'s values, whose miss led us to change Ge's PAW file, the first group was 0.29 eV (26.6%) off, and the first misses. 49 more measured values have no calculated one. A measured peak's assignment to a bonding is itself often inferred, and some were measured on another shell, as Ga's and Ge's 3d. Of the shifts in the first two groups, O's 12 were 0.50 eV (32.1%) off. As a test of the frozen core, HSE06's shifts between gas molecules were set against all-electron ΔSCF in PySCF: O 1s was, on average over 15 shifts, 0.02 eV (1%) off. Each value is one atom's, in one small model, and atoms of one bonding differ by a few tenths of an eV in a glass. The core is frozen but for the hole."], "members": [{"member": "Al in place of Ti (built at Ti118), in the electrode's outer plane at interface 1: O214, bonded to the added Al, with bonds to two Hf and one Al", "r²SCAN": 0.28, "LAK": 0.29, "PBEsol": 0.25}, {"member": "a vacancy of Ti (built at Ti118), in the electrode's outer plane at interface 1: O214, 2.7 Å from the defect's centre, with bonds to three Hf", "r²SCAN": -0.06, "LAK": -0.04, "PBEsol": -0.07}], "agreement": {"margin": 0.1, "all methods": {"on_each_member's_sign": {"agree": 1, "disagree": 0, "too_close_to_tell": 1}, "on_each_pair's_order": {"agree": 1, "disagree": 0}}, "LAK against r²SCAN": {"on_each_member's_sign": {"agree": 1, "disagree": 0, "too_close_to_tell": 1}, "on_each_pair's_order": {"agree": 1, "disagree": 0}, "mean_difference": 0.015, "mean_absolute_difference_as_percent_of_the_mean_size": 8.8, "mean_absolute_difference_in_changes_between_members_as_percent_of_their_mean_size": 2.9}, "PBEsol against r²SCAN": {"on_each_member's_sign": {"agree": 1, "disagree": 0, "too_close_to_tell": 1}, "on_each_pair's_order": {"agree": 1, "disagree": 0}, "mean_difference": -0.02, "mean_absolute_difference_as_percent_of_the_mean_size": 11.8, "mean_absolute_difference_in_changes_between_members_as_percent_of_their_mean_size": 5.9}}}]}